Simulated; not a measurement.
{"formula": "Sr2SeS", "space_group": "R-3m", "property": "orbital make-up of the electronic states", "method": {"name": "r²SCAN+rVV10, with Löwdin's projections of the states", "program": "our DFT code", "known_error": "In our tests on 61 crystals, our DFT code and VASP agreed within 0.05 eV on a centre and 1 point on a share nine times in ten, but another choice of orbitals often changes a share by 10 to 60% of itself, and typically moves a centre by 0.1 eV, or by 0.3 for an early metal's d and 0.7 for a metal's p."}, "notes": ["Our DFT code projects the states on free atoms' orbitals, made orthogonal by Löwdin's method, and our own script averages over energy, so counts and shares are approximate.", "A shell's centre is the mean energy of the middle 80% of its filled states, over all its element's atoms, and its marks are the means around their 10% and 90% points. Its count includes its share of the bonds, so a formally empty shell has one too.", "Energies are from the valence-band top, and states are counted down to −17 eV. A shell may have gaps between its marks, so its centre is a mean and needn't be a level. Weight in a distant band can pull a mark far out, and the centre too.", "The shares of the highest filled and the lowest empty state are means over any states that are degenerate with them. Those within 0.3 eV can differ, since a flatter band nearby can outweigh that state.", "The rest of the states lies in shells that aren't named, such as most elements' outer s, or in no orbital, as between the atoms. Most metals' empty p shells aren't projected on, so their neighbours' counts and shares take in part of that weight.", "The empty d shell of Sr is projected on for the shares, and not for the counts.", "The d shell of Sr is wide enough to take in part of the neighbours' states, so its weight in the filled states can be too high.", "These states are calculated without spin–orbit coupling, which would split Se 4p.", "The remaining notes are on the crystal's structure and ground state.", "The gap in r²SCAN+rVV10 is typically 20 to 30% too narrow, by our tests."], "values": {"filled_shells": {"Se 4p": {"electrons_per_atom": 5.5, "centre_eV": -1.06, "lower_mark_eV": -2.0, "upper_mark_eV": -0.5}, "S 3p": {"electrons_per_atom": 5.5, "centre_eV": -1.37, "lower_mark_eV": -2.2, "upper_mark_eV": -0.8}}, "shares_within_0.3_eV_of_the_valence_band_top_percent": {"Se 4p": 64, "S 3p": 28, "Sr 4d": 6, "the rest": 1}, "shares_within_0.3_eV_of_the_conduction_band_bottom_percent": {"Sr 4d": 95, "Se 4p": 1, "S 3p": 1, "the rest": 3}, "shares_of_the_highest_filled_state_percent": {"Se 4p": 68, "S 3p": 29, "Sr 4d": 1, "the rest": 1}, "shares_of_the_lowest_empty_state_percent": {"Sr 4d": 98, "the rest": 2}}, "structure": {"cell": {"a": 4.332, "c": 21.243}, "sites": [["Sr", "6c", 0, 0, 0.2473], ["Se", "3a", 0, 0, 0], ["S", "3b", 0, 0, 0.5]], "relaxed_in": "r²SCAN+rVV10", "starting_structure": "a calculated one from the Materials Project"}, "ground_state": {"method": "r²SCAN+rVV10", "program": "our DFT code", "energy_above_hull_meV_per_atom": 6, "magnetic_order": "none"}, "run_times": {"this_property": ["Our DFT code, r²SCAN+rVV10 single point with density of states, 2 runs (4 atoms, 7×7×7 k-mesh, 15×15×15 k-mesh for the density of states): 10 to 11 s each on 16 vCPUs (AMD EPYC).", "Of these, the runs added for the analysis of the shells (methods run: r²SCAN+rVV10) used 2.7 vCPU-minutes.", "Of these, the runs added for the analysis of the band edges (methods run: r²SCAN+rVV10) used 2.9 vCPU-minutes.", "A calculation may also rest on runs that weren't added for it."]}}